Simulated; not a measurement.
{"material": "amorphous Mg₀.₆Lu₀.₄O₁.₂ on 4H-SiC", "family": "amorphous insulators on GaN and silicon carbide", "design": {"channel": "4H-SiC", "host": "Mg", "guest": "Lu", "share": 0.4, "nitrogen": 0}, "what": "one periodic stack of amorphous Mg₀.₆Lu₀.₄O₁.₂ and 4H-SiC(0001), with two interfaces", "formula": "Lu20Mg30C120H24O72Si120", "method": "Quenched from the melt with the learned potential PET-MAD, and partly relaxed in r²SCAN with the channel's inner planes held. The barriers use this stack's line-up, HSE06 edges for the channel, and dielectric-dependent PBE0 edges for the vibrating glass. The channel is two mirrored halves, whose backs are capped with hydrogen and face each other across a gap.", "check_against_measurements": {"summary": "Barriers for holes were compared with 18 photoemission values from three groups, mostly of simple oxides on GaN. A change of insulator within one group's values was 0.63 eV off, against 1.03 eV for predicting no change, but among the metal oxides alone it was hardly better than predicting no change. Barriers for electrons failed the same check (1.6 eV off, no better than no change), and oxynitrides, the interface's own dipole and the other properties are unchecked.", "properties": {"barrier for holes": {"bar": "missed, with an error in a change of 0.63 eV, where 0.5 was allowed and predicting no change gives 1.03", "least_change_taken_as_resolved": "0.65 eV"}}, "failed": {"barrier for electrons": "an error in a change of 1.63 eV, against a bar of 0.50 and 1.60 for predicting no change"}}, "known_limit": "Against 12 measured cases on GaN and SiC, ten of this method's conduction edges were within about 0.8 eV, as often high as low. MgO's was about 3 eV too low, and that of an oxide of Al and Ti 1.5 eV too high. So a change in the barrier for electrons between insulators was no better than predicting none.", "caveats": ["By our own rule, a cell is partly crystallised if its cations' strongest Bragg peak is over half a perfect crystal's. Glassy ones have 0.15 to 0.4 of it, and some lie between.", "The hybrid's gaps of these glasses can miss those of real films by about 2 eV either way. Silica's is 9.9 eV against a measured 8.9 (Afanas'ev and Stesmans, 2000), and MgO's barriers on GaN are 2.3 eV for holes and 0.1 for electrons, against a measured 1.2 and 2.8 (Supardan and colleagues, 2019)."], "why_null": "On GaN, this method put the conduction edge about 3 eV too low for MgO, and 1.5 eV too high for an oxide of Al and Ti, so it gives no barrier for electrons for insulators like those.", "quench_ps": 13.8, "partly_crystallised": false, "strongest_bragg_peak_of_the_cations": 0.239, "barriers_ev": {"electrons": null, "holes": 2.999}, "r2scan_gap_at_one_k_point_ev": 1.879, "largest_force_left_ev_angstrom": 0.084, "structure_from_learned_potential": {"lattice_angstrom": [[9.228, 5.328, 0.0], [-9.228, 5.328, 0.0], [0.0, 0.0, 46.007]], "sites_fractional": [["Si", 0.0023, 0.5023, 0.5959], ["Si", 0.1691, 0.8347, 0.5968], ["Si", 0.0023, 0.0025, 0.5955], ["Si", 0.1693, 0.3355, 0.5951], ["Si", 0.3356, 0.6683, 0.5961], ["Si", 0.3371, 0.1688, 0.5961], ["Si", 0.5031, 0.5026, 0.5959], ["Si", 0.6697, 0.8365, 0.5952], ["Si", 0.5024, 0.0015, 0.5955], ["Si", 0.6683, 0.3352, 0.5959], ["Si", 0.8364, 0.6696, 0.5956], ["Si", 0.8349, 0.168, 0.5952], ["C", 0.1689, 0.668, 0.5823], ["C", 0.3351, 0.0013, 0.5825], ["C", 0.17, 0.1689, 0.5822], ["C", 0.3361, 0.502, 0.5822], ["C", 0.5017, 0.8345, 0.5821], ["C", 0.5024, 0.336, 0.5821], ["C", 0.6691, 0.6689, 0.5822], ["C", 0.8352, 0.0021, 0.5815], ["C", 0.6683, 0.1687, 0.582], ["C", 0.8353, 0.502, 0.5824], ["C", 0.0028, 0.8353, 0.5824], ["C", 0.0018, 0.3352, 0.5821], ["Si", 0.167, 0.6669, 0.5412], ["Si", 0.3334, 0.0001, 0.5412], ["Si", 0.1673, 0.167, 0.541], ["Si", 0.3338, 0.5004, 0.541], ["Si", 0.5, 0.8334, 0.541], ["Si", 0.5003, 0.3338, 0.541], ["Si", 0.667, 0.6669, 0.541], ["Si", 0.8335, 0.0003, 0.5407], ["Si", 0.6667, 0.167, 0.5409], ["Si", 0.8336, 0.5004, 0.5411], ["Si", 0.0005, 0.8335, 0.5411], ["Si", 0.0003, 0.3337, 0.5409], ["C", 0.1667, 0.5, 0.5274], ["C", 0.3333, 0.8333, 0.5274], ["C", 0.1667, 1.0, 0.5274], ["C", 0.3333, 0.3333, 0.5274], ["C", 0.5, 0.6667, 0.5274], ["C", 0.5, 0.1667, 0.5274], ["C", 0.6667, 0.5, 0.5274], ["C", 0.8333, 0.8333, 0.5274], ["C", 0.6667, 1.0, 0.5274], ["C", 0.8333, 0.3333, 0.5274], ["C", 0.0, 0.6667, 0.5274], ["C", 0.0, 0.1667, 0.5274], ["Si", 0.1667, 0.5, 0.4862], ["Si", 0.3333, 0.8333, 0.4862], ["Si", 0.1667, 1.0, 0.4862], ["Si", 0.3333, 0.3333, 0.4862], ["Si", 0.5, 0.6667, 0.4862], ["Si", 0.5, 0.1667, 0.4862], ["Si", 0.6667, 0.5, 0.4862], ["Si", 0.8333, 0.8333, 0.4862], ["Si", 0.6667, 1.0, 0.4862], ["Si", 0.8333, 0.3333, 0.4862], ["Si", 0.0, 0.6667, 0.4862], ["Si", 0.0, 0.1667, 0.4862], ["C", 0.1667, 0.6667, 0.4725], ["C", 0.3333, 0.0, 0.4725], ["C", 0.1667, 0.1667, 0.4725], ["C", 0.3333, 0.5, 0.4725], ["C", 0.5, 0.8333, 0.4725], ["C", 0.5, 0.3333, 0.4725], ["C", 0.6667, 0.6667, 0.4725], ["C", 0.8333, 0.0, 0.4725], ["C", 0.6667, 0.1667, 0.4725], ["C", 0.8333, 0.5, 0.4725], ["C", 0.0, 0.8333, 0.4725], ["C", 0.0, 0.3333, 0.4725], ["Si", 0.1667, 0.6667, 0.4315], ["Si", 0.3333, 0.0, 0.4315], ["Si", 0.1667, 0.1667, 0.4315], ["Si", 0.3333, 0.5, 0.4315], ["Si", 0.5, 0.8333, 0.4315], ["Si", 0.5, 0.3333, 0.4315], ["Si", 0.6667, 0.6667, 0.4315], ["Si", 0.8333, 0.0, 0.4315], ["Si", 0.6667, 0.1667, 0.4315], ["Si", 0.8333, 0.5, 0.4315], ["Si", 0.0, 0.8333, 0.4315], ["Si", 0.0, 0.3333, 0.4315], ["C", 1.0, 0.5, 0.4179], ["C", 0.1667, 0.8333, 0.4179], ["C", 0.0, 0.0, 0.4179], ["C", 0.1667, 0.3333, 0.4179], ["C", 0.3333, 0.6667, 0.4179], ["C", 0.3333, 0.1667, 0.4179], ["C", 0.5, 0.5, 0.4179], ["C", 0.6667, 0.8333, 0.4179], ["C", 0.5, 1.0, 0.4179], ["C", 0.6667, 0.3333, 0.4179], ["C", 0.8333, 0.6667, 0.4179], ["C", 0.8333, 0.1667, 0.4179], ["Si", 1.0, 0.5, 0.3767], ["Si", 0.1667, 0.8333, 0.3767], ["Si", 0.0, 0.0, 0.3767], ["Si", 0.1667, 0.3333, 0.3767], ["Si", 0.3333, 0.6667, 0.3767], ["Si", 0.3333, 0.1667, 0.3767], ["Si", 0.5, 0.5, 0.3767], ["Si", 0.6667, 0.8333, 0.3767], ["Si", 0.5, 1.0, 0.3767], ["Si", 0.6667, 0.3333, 0.3767], ["Si", 0.8333, 0.6667, 0.3767], ["Si", 0.8333, 0.1667, 0.3767], ["C", 0.1667, 0.6667, 0.363], ["C", 0.3333, 0.0, 0.363], ["C", 0.1667, 0.1667, 0.363], ["C", 0.3333, 0.5, 0.363], ["C", 0.5, 0.8333, 0.363], ["C", 0.5, 0.3333, 0.363], ["C", 0.6667, 0.6667, 0.363], ["C", 0.8333, 0.0, 0.363], ["C", 0.6667, 0.1667, 0.363], ["C", 0.8333, 0.5, 0.363], ["C", 0.0, 0.8333, 0.363], ["C", 0.0, 0.3333, 0.363], ["H", 0.1667, 0.6667, 0.3398], ["H", 0.3333, 0.0, 0.3398], ["H", 0.1667, 0.1667, 0.3398], ["H", 0.3333, 0.5, 0.3398], ["H", 0.5, 0.8333, 0.3398], ["H", 0.5, 0.3333, 0.3398], ["H", 0.6667, 0.6667, 0.3398], ["H", 0.8333, 0.0, 0.3398], ["H", 0.6667, 0.1667, 0.3398], ["H", 0.8333, 0.5, 0.3398], ["H", 0.0, 0.8333, 0.3398], ["H", 0.0, 0.3333, 0.3398], ["Si", 0.003, 0.5065, 0.9997], ["Si", 0.1658, 0.8383, 0.0017], ["Si", 0.999, 0.0069, 0.999], ["Si", 0.1657, 0.337, 0.0004], ["Si", 0.3321, 0.67, 0.9995], ["Si", 0.3343, 0.1725, 0.9992], ["Si", 0.4997, 0.5054, 0.0004], ["Si", 0.6675, 0.8371, 0.0014], ["Si", 0.4945, 0.0014, 0.0005], ["Si", 0.6674, 0.3384, 0.9984], ["Si", 0.8325, 0.6693, 0.9981], ["Si", 0.8293, 0.168, 0.0008], ["C", 0.1676, 0.671, 0.0141], ["C", 0.3319, 0.0055, 0.0143], ["C", 0.167, 0.1706, 0.0134], ["C", 0.3323, 0.5034, 0.0137], ["C", 0.4986, 0.8354, 0.0137], ["C", 0.5009, 0.3378, 0.0128], ["C", 0.6674, 0.6694, 0.0137], ["C", 0.8337, 0.004, 0.0142], ["C", 0.6637, 0.17, 0.0133], ["C", 0.834, 0.5035, 0.0127], ["C", 0.9968, 0.8374, 0.013], ["C", 0.9982, 0.3363, 0.0133], ["Si", 0.1669, 0.6671, 0.0549], ["Si", 0.3332, 0.0013, 0.0549], ["Si", 0.1668, 0.1671, 0.0545], ["Si", 0.3332, 0.5007, 0.0547], ["Si", 0.4994, 0.8333, 0.0547], ["Si", 0.5003, 0.3339, 0.0543], ["Si", 0.6671, 0.6669, 0.0547], ["Si", 0.8338, 0.0007, 0.055], ["Si", 0.6661, 0.1675, 0.0545], ["Si", 0.8334, 0.5006, 0.0542], ["Si", 0.9988, 0.8339, 0.0543], ["Si", 0.9996, 0.3339, 0.0546], ["C", 0.1667, 0.5, 0.0683], ["C", 0.3333, 0.8333, 0.0683], ["C", 0.1667, 1.0, 0.0683], ["C", 0.3333, 0.3333, 0.0683], ["C", 0.5, 0.6667, 0.0683], ["C", 0.5, 0.1667, 0.0683], ["C", 0.6667, 0.5, 0.0683], ["C", 0.8333, 0.8333, 0.0683], ["C", 0.6667, 1.0, 0.0683], ["C", 0.8333, 0.3333, 0.0683], ["C", 0.0, 0.6667, 0.0683], ["C", 0.0, 0.1667, 0.0683], ["Si", 0.1667, 0.5, 0.1095], ["Si", 0.3333, 0.8333, 0.1095], ["Si", 0.1667, 1.0, 0.1095], ["Si", 0.3333, 0.3333, 0.1095], ["Si", 0.5, 0.6667, 0.1095], ["Si", 0.5, 0.1667, 0.1095], ["Si", 0.6667, 0.5, 0.1095], ["Si", 0.8333, 0.8333, 0.1095], ["Si", 0.6667, 1.0, 0.1095], ["Si", 0.8333, 0.3333, 0.1095], ["Si", 0.0, 0.6667, 0.1095], ["Si", 0.0, 0.1667, 0.1095], ["C", 0.1667, 0.6667, 0.1232], ["C", 0.3333, 0.0, 0.1232], ["C", 0.1667, 0.1667, 0.1232], ["C", 0.3333, 0.5, 0.1232], ["C", 0.5, 0.8333, 0.1232], ["C", 0.5, 0.3333, 0.1232], ["C", 0.6667, 0.6667, 0.1232], ["C", 0.8333, 0.0, 0.1232], ["C", 0.6667, 0.1667, 0.1232], ["C", 0.8333, 0.5, 0.1232], ["C", 0.0, 0.8333, 0.1232], ["C", 0.0, 0.3333, 0.1232], ["Si", 0.1667, 0.6667, 0.1642], ["Si", 0.3333, 0.0, 0.1642], ["Si", 0.1667, 0.1667, 0.1642], ["Si", 0.3333, 0.5, 0.1642], ["Si", 0.5, 0.8333, 0.1642], ["Si", 0.5, 0.3333, 0.1642], ["Si", 0.6667, 0.6667, 0.1642], ["Si", 0.8333, 0.0, 0.1642], ["Si", 0.6667, 0.1667, 0.1642], ["Si", 0.8333, 0.5, 0.1642], ["Si", 0.0, 0.8333, 0.1642], ["Si", 0.0, 0.3333, 0.1642], ["C", 1.0, 0.5, 0.1777], ["C", 0.1667, 0.8333, 0.1777], ["C", 0.0, 0.0, 0.1777], ["C", 0.1667, 0.3333, 0.1777], ["C", 0.3333, 0.6667, 0.1777], ["C", 0.3333, 0.1667, 0.1777], ["C", 0.5, 0.5, 0.1777], ["C", 0.6667, 0.8333, 0.1777], ["C", 0.5, 1.0, 0.1777], ["C", 0.6667, 0.3333, 0.1777], ["C", 0.8333, 0.6667, 0.1777], ["C", 0.8333, 0.1667, 0.1777], ["Si", 1.0, 0.5, 0.2189], ["Si", 0.1667, 0.8333, 0.2189], ["Si", 0.0, 0.0, 0.2189], ["Si", 0.1667, 0.3333, 0.2189], ["Si", 0.3333, 0.6667, 0.2189], ["Si", 0.3333, 0.1667, 0.2189], ["Si", 0.5, 0.5, 0.2189], ["Si", 0.6667, 0.8333, 0.2189], ["Si", 0.5, 1.0, 0.2189], ["Si", 0.6667, 0.3333, 0.2189], ["Si", 0.8333, 0.6667, 0.2189], ["Si", 0.8333, 0.1667, 0.2189], ["C", 0.1667, 0.6667, 0.2326], ["C", 0.3333, 0.0, 0.2326], ["C", 0.1667, 0.1667, 0.2326], ["C", 0.3333, 0.5, 0.2326], ["C", 0.5, 0.8333, 0.2326], ["C", 0.5, 0.3333, 0.2326], ["C", 0.6667, 0.6667, 0.2326], ["C", 0.8333, 0.0, 0.2326], ["C", 0.6667, 0.1667, 0.2326], ["C", 0.8333, 0.5, 0.2326], ["C", 0.0, 0.8333, 0.2326], ["C", 0.0, 0.3333, 0.2326], ["H", 0.1667, 0.6667, 0.2559], ["H", 0.3333, 0.0, 0.2559], ["H", 0.1667, 0.1667, 0.2559], ["H", 0.3333, 0.5, 0.2559], ["H", 0.5, 0.8333, 0.2559], ["H", 0.5, 0.3333, 0.2559], ["H", 0.6667, 0.6667, 0.2559], ["H", 0.8333, 0.0, 0.2559], ["H", 0.6667, 0.1667, 0.2559], ["H", 0.8333, 0.5, 0.2559], ["H", 0.0, 0.8333, 0.2559], ["H", 0.0, 0.3333, 0.2559], ["O", 0.6137, 0.0479, 0.7946], ["Mg", 0.3408, 0.8449, 0.6558], ["Lu", 0.3261, 0.0655, 0.8801], ["Lu", 0.135, 0.7965, 0.8283], ["O", 0.8231, 0.6636, 0.9624], ["O", 0.0069, 0.3321, 0.6784], ["O", 0.325, 0.2361, 0.7846], ["O", 0.0223, 0.2925, 0.8495], ["Mg", 0.6778, 0.0047, 0.6551], ["Lu", 0.6792, 0.8691, 0.8774], ["O", 0.24, 0.5403, 0.7455], ["O", 0.8402, 0.0059, 0.6826], ["O", 0.2665, 0.8069, 0.7941], ["O", 0.996, 0.0052, 0.6306], ["Mg", 0.495, 0.6321, 0.8237], ["Mg", 0.965, 0.786, 0.8918], ["O", 0.0133, 0.5194, 0.9641], ["O", 0.9851, 0.8366, 0.6876], ["Mg", 0.3514, 0.3283, 0.8217], ["O", 0.1862, 0.673, 0.6803], ["Lu", 0.3175, 0.4933, 0.9357], ["O", 0.4975, 0.512, 0.9646], ["Lu", 0.8365, 0.4801, 0.8181], ["O", 0.519, 0.1911, 0.903], ["O", 0.8801, 0.0301, 0.9018], ["O", 0.8349, 0.1674, 0.6309], ["Mg", 0.8416, 0.3338, 0.6568], ["O", 0.4282, 0.8481, 0.7441], ["O", 0.5002, 0.4608, 0.9107], ["O", 0.0014, 0.5004, 0.6317], ["O", 0.9151, 0.7062, 0.8038], ["O", 0.7583, 0.4166, 0.861], ["O", 0.674, 0.1757, 0.6797], ["Mg", 0.6748, 0.5063, 0.6558], ["O", 0.206, 0.5611, 0.9066], ["Mg", 0.2879, 0.4034, 0.7613], ["O", 0.1693, 0.337, 0.6312], ["Mg", 0.3145, 0.6767, 0.7756], ["Lu", 0.0008, 0.6717, 0.6639], ["O", 0.1663, 0.8452, 0.9665], ["Lu", 0.9882, 0.1946, 0.9345], ["O", 0.5064, 0.0013, 0.6313], ["Mg", 0.5031, 0.1612, 0.655], ["O", 0.3396, 0.6681, 0.6319], ["Mg", 0.5091, 0.3236, 0.7621], ["O", 0.5205, 0.5007, 0.747], ["Lu", 0.3901, 0.991, 0.769], ["O", 0.7711, 0.1073, 0.7411], ["Lu", 0.3283, 0.6727, 0.7102], ["O", 0.5158, 0.3542, 0.6844], ["O", 0.0603, 0.577, 0.838], ["O", 0.1626, 0.3407, 0.9646], ["Lu", 0.7369, 0.6485, 0.7695], ["O", 0.2695, 0.2036, 0.8559], ["O", 0.6738, 0.8432, 0.9658], ["Lu", 0.6368, 0.9888, 0.9403], ["Lu", 0.6668, 0.6794, 0.9356], ["Lu", 0.3259, 0.3231, 0.6607], ["O", 0.6682, 0.7464, 0.799], ["Lu", 0.0906, 0.0657, 0.7724], ["O", 0.3501, 0.1772, 0.6316], ["Mg", 0.8639, 0.8455, 0.8208], ["O", 0.1503, 0.1703, 0.6867], ["O", 0.9691, 0.6105, 0.9081], ["O", 0.3735, 0.0088, 0.6854], ["O", 0.7542, 0.7105, 0.8903], ["O", 0.3213, 0.6621, 0.9636], ["Lu", 0.014, 0.4665, 0.8814], ["Mg", 0.5185, 0.9578, 0.8331], ["Mg", 0.844, 0.8454, 0.6531], ["O", 0.3345, 0.1746, 0.9632], ["O", 0.8357, 0.6723, 0.6317], ["Mg", 0.8358, 0.1595, 0.8246], ["O", 0.3028, 0.4997, 0.8029], ["Mg", 0.1655, 0.0036, 0.9467], ["O", 0.1097, 0.2278, 0.7481], ["O", 0.6692, 0.3451, 0.9624], ["O", 0.6958, 0.4248, 0.7814], ["Mg", 0.732, 0.231, 0.7701], ["O", 0.5182, 0.787, 0.8459], ["O", 0.8955, 0.3331, 0.7996], ["O", 0.3626, 0.5238, 0.6836], ["O", 0.5081, 0.5082, 0.6319], ["O", 0.5607, 0.7989, 0.9147], ["O", 0.0087, 0.8983, 0.853], ["Mg", 0.1648, 0.5003, 0.6559], ["Mg", 0.5001, 0.2993, 0.9377], ["Mg", 0.6462, 0.5083, 0.876], ["O", 0.8186, 0.4832, 0.6817], ["Mg", 0.7412, 0.9565, 0.774], ["O", 0.4939, 0.4791, 0.8473], ["Lu", 0.5706, 0.0172, 0.7125], ["O", 0.0081, 0.0255, 0.9631], ["O", 0.2076, 0.9876, 0.7477], ["Mg", 0.0005, 0.1639, 0.6535], ["Mg", 0.8218, 0.8415, 0.7075], ["O", 0.8194, 0.1557, 0.9651], ["O", 0.1716, 0.828, 0.6321], ["Mg", 0.0983, 0.4317, 0.8169], ["O", 0.6686, 0.3356, 0.6316], ["Lu", 0.0481, 0.1272, 0.8691], ["Lu", 0.1642, 0.6991, 0.9353], ["Mg", 0.515, 0.6827, 0.6561], ["Mg", 0.6967, 0.2315, 0.8824], ["O", 0.5629, 0.1958, 0.7409], ["Lu", 0.9667, 0.1924, 0.713], ["O", 0.8461, 0.8662, 0.7497], ["O", 0.6731, 0.8395, 0.6311], ["Mg", 0.3524, 0.3811, 0.8799], ["O", 0.6774, 0.6802, 0.6826], ["O", 0.1602, 0.9223, 0.9086], ["O", 0.1767, 0.2801, 0.9049], ["O", 0.4848, 0.9933, 0.9652], ["O", 0.341, 0.9529, 0.8462], ["O", 0.9123, 0.037, 0.8051], ["Lu", 0.1887, 0.0046, 0.7016], ["O", 0.5101, 0.8428, 0.6816], ["Mg", 0.6638, 0.3255, 0.7035], ["Mg", 0.8474, 0.4463, 0.9387], ["Mg", 0.5247, 0.5224, 0.7052], ["O", 0.6955, 0.0782, 0.858], ["O", 0.8612, 0.3004, 0.9111]]}, "structure_after_r2scan": {"lattice_angstrom": [[9.228, 5.328, 0.0], [-9.228, 5.328, 0.0], [0.0, 0.0, 46.007]], "sites_fractional": [["Si", 0.0005, 0.4987, 0.5957], ["Si", 0.1673, 0.8315, 0.5968], ["Si", 0.001, 0.9995, 0.5956], ["Si", 0.1676, 0.3322, 0.595], ["Si", 0.3345, 0.6651, 0.596], ["Si", 0.3357, 0.1651, 0.5961], ["Si", 0.5016, 0.4992, 0.5959], ["Si", 0.6686, 0.8331, 0.5952], ["Si", 0.5014, 0.9983, 0.5953], ["Si", 0.667, 0.3318, 0.596], ["Si", 0.8344, 0.6659, 0.5955], ["Si", 0.8334, 0.1648, 0.5951], ["C", 0.1676, 0.6652, 0.5824], ["C", 0.3339, 0.9982, 0.5825], ["C", 0.1688, 0.1659, 0.5824], ["C", 0.3348, 0.499, 0.5823], ["C", 0.5009, 0.8317, 0.5821], ["C", 0.5012, 0.3329, 0.5822], ["C", 0.6677, 0.6658, 0.5822], ["C", 0.834, 0.9992, 0.5816], ["C", 0.6673, 0.1659, 0.582], ["C", 0.8339, 0.499, 0.5824], ["C", 0.0012, 0.8325, 0.5825], ["C", 0.0007, 0.3323, 0.5821], ["Si", 0.1668, 0.6664, 0.5413], ["Si", 0.3331, 0.9995, 0.5413], ["Si", 0.1671, 0.1664, 0.5411], ["Si", 0.3336, 0.4998, 0.5411], ["Si", 0.5, 0.8329, 0.541], ["Si", 0.5001, 0.3333, 0.5412], ["Si", 0.6668, 0.6664, 0.541], ["Si", 0.8332, 0.9998, 0.5408], ["Si", 0.6666, 0.1665, 0.541], ["Si", 0.8334, 0.4998, 0.5411], ["Si", 0.0003, 0.8331, 0.5413], ["Si", 0.0, 0.3332, 0.541], ["C", 0.1667, 0.5, 0.5274], ["C", 0.3333, 0.8333, 0.5274], ["C", 0.1667, 1.0, 0.5274], ["C", 0.3333, 0.3333, 0.5274], ["C", 0.5, 0.6667, 0.5274], ["C", 0.5, 0.1667, 0.5274], ["C", 0.6667, 0.5, 0.5274], ["C", 0.8333, 0.8333, 0.5274], ["C", 0.6667, 1.0, 0.5274], ["C", 0.8333, 0.3333, 0.5274], ["C", 0.0, 0.6667, 0.5274], ["C", 0.0, 0.1667, 0.5274], ["Si", 0.1667, 0.5, 0.4862], ["Si", 0.3333, 0.8333, 0.4862], ["Si", 0.1667, 1.0, 0.4862], ["Si", 0.3333, 0.3333, 0.4862], ["Si", 0.5, 0.6667, 0.4862], ["Si", 0.5, 0.1667, 0.4862], ["Si", 0.6667, 0.5, 0.4862], ["Si", 0.8333, 0.8333, 0.4862], ["Si", 0.6667, 1.0, 0.4862], ["Si", 0.8333, 0.3333, 0.4862], ["Si", 0.0, 0.6667, 0.4862], ["Si", 0.0, 0.1667, 0.4862], ["C", 0.1667, 0.6667, 0.4725], ["C", 0.3333, 0.0, 0.4725], ["C", 0.1667, 0.1667, 0.4725], ["C", 0.3333, 0.5, 0.4725], ["C", 0.5, 0.8333, 0.4725], ["C", 0.5, 0.3333, 0.4725], ["C", 0.6667, 0.6667, 0.4725], ["C", 0.8333, 0.0, 0.4725], ["C", 0.6667, 0.1667, 0.4725], ["C", 0.8333, 0.5, 0.4725], ["C", 0.0, 0.8333, 0.4725], ["C", 0.0, 0.3333, 0.4725], ["Si", 0.1667, 0.6667, 0.4315], ["Si", 0.3333, 0.0, 0.4315], ["Si", 0.1667, 0.1667, 0.4315], ["Si", 0.3333, 0.5, 0.4315], ["Si", 0.5, 0.8333, 0.4315], ["Si", 0.5, 0.3333, 0.4315], ["Si", 0.6667, 0.6667, 0.4315], ["Si", 0.8333, 0.0, 0.4315], ["Si", 0.6667, 0.1667, 0.4315], ["Si", 0.8333, 0.5, 0.4315], ["Si", 0.0, 0.8333, 0.4315], ["Si", 0.0, 0.3333, 0.4315], ["C", 1.0, 0.5, 0.4179], ["C", 0.1667, 0.8333, 0.4179], ["C", 0.0, 0.0, 0.4179], ["C", 0.1667, 0.3333, 0.4179], ["C", 0.3333, 0.6667, 0.4179], ["C", 0.3333, 0.1667, 0.4179], ["C", 0.5, 0.5, 0.4179], ["C", 0.6667, 0.8333, 0.4179], ["C", 0.5, 1.0, 0.4179], ["C", 0.6667, 0.3333, 0.4179], ["C", 0.8333, 0.6667, 0.4179], ["C", 0.8333, 0.1667, 0.4179], ["Si", 1.0, 0.5, 0.3767], ["Si", 0.1667, 0.8333, 0.3767], ["Si", 0.0, 0.0, 0.3767], ["Si", 0.1667, 0.3333, 0.3767], ["Si", 0.3333, 0.6667, 0.3767], ["Si", 0.3333, 0.1667, 0.3767], ["Si", 0.5, 0.5, 0.3767], ["Si", 0.6667, 0.8333, 0.3767], ["Si", 0.5, 1.0, 0.3767], ["Si", 0.6667, 0.3333, 0.3767], ["Si", 0.8333, 0.6667, 0.3767], ["Si", 0.8333, 0.1667, 0.3767], ["C", 0.1667, 0.6667, 0.363], ["C", 0.3333, 0.0, 0.363], ["C", 0.1667, 0.1667, 0.363], ["C", 0.3333, 0.5, 0.363], ["C", 0.5, 0.8333, 0.363], ["C", 0.5, 0.3333, 0.363], ["C", 0.6667, 0.6667, 0.363], ["C", 0.8333, 0.0, 0.363], ["C", 0.6667, 0.1667, 0.363], ["C", 0.8333, 0.5, 0.363], ["C", 0.0, 0.8333, 0.363], ["C", 0.0, 0.3333, 0.363], ["H", 0.1667, 0.6667, 0.3398], ["H", 0.3333, 0.0, 0.3398], ["H", 0.1667, 0.1667, 0.3398], ["H", 0.3333, 0.5, 0.3398], ["H", 0.5, 0.8333, 0.3398], ["H", 0.5, 0.3333, 0.3398], ["H", 0.6667, 0.6667, 0.3398], ["H", 0.8333, 0.0, 0.3398], ["H", 0.6667, 0.1667, 0.3398], ["H", 0.8333, 0.5, 0.3398], ["H", 0.0, 0.8333, 0.3398], ["H", 0.0, 0.3333, 0.3398], ["Si", 0.001, 0.5022, 0.9998], ["Si", 0.1651, 0.8327, 0.0023], ["Si", 0.9986, 0.0019, 0.9996], ["Si", 0.1634, 0.3319, 0.0], ["Si", 0.3307, 0.6653, 0.9994], ["Si", 0.3326, 0.1676, 0.9991], ["Si", 0.4998, 0.5037, 0.0002], ["Si", 0.6667, 0.8369, 0.001], ["Si", 0.4927, 0.9976, 0.001], ["Si", 0.6682, 0.3354, 0.9983], ["Si", 0.8335, 0.6688, 0.9986], ["Si", 0.8292, 0.1651, 0.0001], ["C", 0.1664, 0.6662, 0.0142], ["C", 0.3306, 0.0021, 0.0145], ["C", 0.1664, 0.1674, 0.0132], ["C", 0.331, 0.499, 0.0133], ["C", 0.4971, 0.8321, 0.0137], ["C", 0.5006, 0.3351, 0.0121], ["C", 0.6668, 0.6686, 0.0135], ["C", 0.8338, 0.0022, 0.014], ["C", 0.6637, 0.167, 0.013], ["C", 0.8332, 0.5014, 0.0126], ["C", 0.9977, 0.8347, 0.0135], ["C", 0.9973, 0.333, 0.013], ["Si", 0.1667, 0.6662, 0.0549], ["Si", 0.3329, 0.0008, 0.0551], ["Si", 0.1667, 0.1666, 0.0545], ["Si", 0.3328, 0.4998, 0.0545], ["Si", 0.499, 0.8325, 0.0547], ["Si", 0.5001, 0.3333, 0.0541], ["Si", 0.6669, 0.6669, 0.0545], ["Si", 0.8338, 0.0005, 0.0548], ["Si", 0.6663, 0.167, 0.0544], ["Si", 0.8331, 0.5002, 0.0541], ["Si", 0.9989, 0.8335, 0.0546], ["Si", 0.9993, 0.3331, 0.0545], ["C", 0.1667, 0.5, 0.0683], ["C", 0.3333, 0.8333, 0.0683], ["C", 0.1667, 1.0, 0.0683], ["C", 0.3333, 0.3333, 0.0683], ["C", 0.5, 0.6667, 0.0683], ["C", 0.5, 0.1667, 0.0683], ["C", 0.6667, 0.5, 0.0683], ["C", 0.8333, 0.8333, 0.0683], ["C", 0.6667, 1.0, 0.0683], ["C", 0.8333, 0.3333, 0.0683], ["C", 0.0, 0.6667, 0.0683], ["C", 0.0, 0.1667, 0.0683], ["Si", 0.1667, 0.5, 0.1095], ["Si", 0.3333, 0.8333, 0.1095], ["Si", 0.1667, 1.0, 0.1095], ["Si", 0.3333, 0.3333, 0.1095], ["Si", 0.5, 0.6667, 0.1095], ["Si", 0.5, 0.1667, 0.1095], ["Si", 0.6667, 0.5, 0.1095], ["Si", 0.8333, 0.8333, 0.1095], ["Si", 0.6667, 1.0, 0.1095], ["Si", 0.8333, 0.3333, 0.1095], ["Si", 0.0, 0.6667, 0.1095], ["Si", 0.0, 0.1667, 0.1095], ["C", 0.1667, 0.6667, 0.1232], ["C", 0.3333, 0.0, 0.1232], ["C", 0.1667, 0.1667, 0.1232], ["C", 0.3333, 0.5, 0.1232], ["C", 0.5, 0.8333, 0.1232], ["C", 0.5, 0.3333, 0.1232], ["C", 0.6667, 0.6667, 0.1232], ["C", 0.8333, 0.0, 0.1232], ["C", 0.6667, 0.1667, 0.1232], ["C", 0.8333, 0.5, 0.1232], ["C", 0.0, 0.8333, 0.1232], ["C", 0.0, 0.3333, 0.1232], ["Si", 0.1667, 0.6667, 0.1642], ["Si", 0.3333, 0.0, 0.1642], ["Si", 0.1667, 0.1667, 0.1642], ["Si", 0.3333, 0.5, 0.1642], ["Si", 0.5, 0.8333, 0.1642], ["Si", 0.5, 0.3333, 0.1642], ["Si", 0.6667, 0.6667, 0.1642], ["Si", 0.8333, 0.0, 0.1642], ["Si", 0.6667, 0.1667, 0.1642], ["Si", 0.8333, 0.5, 0.1642], ["Si", 0.0, 0.8333, 0.1642], ["Si", 0.0, 0.3333, 0.1642], ["C", 1.0, 0.5, 0.1777], ["C", 0.1667, 0.8333, 0.1777], ["C", 0.0, 0.0, 0.1777], ["C", 0.1667, 0.3333, 0.1777], ["C", 0.3333, 0.6667, 0.1777], ["C", 0.3333, 0.1667, 0.1777], ["C", 0.5, 0.5, 0.1777], ["C", 0.6667, 0.8333, 0.1777], ["C", 0.5, 1.0, 0.1777], ["C", 0.6667, 0.3333, 0.1777], ["C", 0.8333, 0.6667, 0.1777], ["C", 0.8333, 0.1667, 0.1777], ["Si", 1.0, 0.5, 0.2189], ["Si", 0.1667, 0.8333, 0.2189], ["Si", 0.0, 0.0, 0.2189], ["Si", 0.1667, 0.3333, 0.2189], ["Si", 0.3333, 0.6667, 0.2189], ["Si", 0.3333, 0.1667, 0.2189], ["Si", 0.5, 0.5, 0.2189], ["Si", 0.6667, 0.8333, 0.2189], ["Si", 0.5, 1.0, 0.2189], ["Si", 0.6667, 0.3333, 0.2189], ["Si", 0.8333, 0.6667, 0.2189], ["Si", 0.8333, 0.1667, 0.2189], ["C", 0.1667, 0.6667, 0.2326], ["C", 0.3333, 0.0, 0.2326], ["C", 0.1667, 0.1667, 0.2326], ["C", 0.3333, 0.5, 0.2326], ["C", 0.5, 0.8333, 0.2326], ["C", 0.5, 0.3333, 0.2326], ["C", 0.6667, 0.6667, 0.2326], ["C", 0.8333, 0.0, 0.2326], ["C", 0.6667, 0.1667, 0.2326], ["C", 0.8333, 0.5, 0.2326], ["C", 0.0, 0.8333, 0.2326], ["C", 0.0, 0.3333, 0.2326], ["H", 0.1667, 0.6667, 0.2559], ["H", 0.3333, 0.0, 0.2559], ["H", 0.1667, 0.1667, 0.2559], ["H", 0.3333, 0.5, 0.2559], ["H", 0.5, 0.8333, 0.2559], ["H", 0.5, 0.3333, 0.2559], ["H", 0.6667, 0.6667, 0.2559], ["H", 0.8333, 0.0, 0.2559], ["H", 0.6667, 0.1667, 0.2559], ["H", 0.8333, 0.5, 0.2559], ["H", 0.0, 0.8333, 0.2559], ["H", 0.0, 0.3333, 0.2559], ["O", 0.6301, 0.0233, 0.7965], ["Mg", 0.3394, 0.8386, 0.655], ["Lu", 0.3398, 0.0204, 0.8848], ["Lu", 0.1316, 0.769, 0.8303], ["O", 0.8286, 0.6718, 0.963], ["O", 0.0042, 0.3251, 0.679], ["O", 0.3493, 0.1628, 0.7903], ["O", 0.0333, 0.2673, 0.847], ["Mg", 0.6748, 0.9984, 0.6546], ["Lu", 0.689, 0.8543, 0.8785], ["O", 0.2185, 0.5287, 0.7429], ["O", 0.8391, 0.0014, 0.6838], ["O", 0.2458, 0.7968, 0.7925], ["O", 0.9943, 0.0017, 0.6308], ["Mg", 0.4812, 0.5988, 0.8216], ["Mg", 0.9591, 0.7549, 0.8928], ["O", 0.0079, 0.5086, 0.9641], ["O", 0.9802, 0.8289, 0.686], ["Mg", 0.411, 0.2558, 0.828], ["O", 0.1819, 0.6673, 0.6796], ["Lu", 0.3168, 0.478, 0.936], ["O", 0.5003, 0.5153, 0.9641], ["Lu", 0.8286, 0.4523, 0.8195], ["O", 0.5362, 0.1316, 0.9089], ["O", 0.9055, 0.0029, 0.9001], ["O", 0.8328, 0.1625, 0.631], ["Mg", 0.838, 0.326, 0.6568], ["O", 0.4251, 0.8374, 0.7439], ["O", 0.4874, 0.4182, 0.9102], ["O", 0.9979, 0.4941, 0.6317], ["O", 0.909, 0.6775, 0.8044], ["O", 0.7054, 0.366, 0.858], ["O", 0.6718, 0.1666, 0.6801], ["Mg", 0.6712, 0.4987, 0.656], ["O", 0.229, 0.5685, 0.9066], ["Mg", 0.2835, 0.4087, 0.76], ["O", 0.1666, 0.332, 0.6313], ["Mg", 0.2974, 0.6683, 0.7736], ["Lu", 0.9957, 0.6623, 0.663], ["O", 0.1643, 0.8313, 0.9671], ["Lu", 0.9863, 0.1679, 0.934], ["O", 0.5054, 0.9962, 0.6311], ["Mg", 0.5014, 0.1539, 0.6549], ["O", 0.338, 0.6632, 0.6319], ["Mg", 0.5036, 0.3016, 0.7632], ["O", 0.5054, 0.475, 0.748], ["Lu", 0.3709, 0.9823, 0.7677], ["O", 0.777, 0.0854, 0.7417], ["Lu", 0.3238, 0.6671, 0.709], ["O", 0.511, 0.343, 0.6845], ["O", 0.0538, 0.5471, 0.8399], ["O", 0.1567, 0.3269, 0.9638], ["Lu", 0.7379, 0.6249, 0.7696], ["O", 0.2871, 0.1629, 0.8625], ["O", 0.6722, 0.8485, 0.9655], ["Lu", 0.6269, 0.0013, 0.9387], ["Lu", 0.6712, 0.6841, 0.9382], ["Lu", 0.324, 0.3181, 0.6601], ["O", 0.6631, 0.719, 0.7975], ["Lu", 0.0712, 0.0271, 0.771], ["O", 0.3471, 0.1707, 0.6318], ["Mg", 0.8528, 0.8108, 0.8221], ["O", 0.1497, 0.1672, 0.6872], ["O", 0.9669, 0.575, 0.9061], ["O", 0.3743, 0.9997, 0.685], ["O", 0.7482, 0.6857, 0.8918], ["O", 0.3172, 0.6505, 0.9636], ["Lu", 0.0453, 0.437, 0.8825], ["Mg", 0.5268, 0.9283, 0.8335], ["Mg", 0.8434, 0.8404, 0.653], ["O", 0.33, 0.1634, 0.9628], ["O", 0.8319, 0.6656, 0.6318], ["Mg", 0.8369, 0.1337, 0.8237], ["O", 0.2958, 0.5101, 0.7988], ["Mg", 0.1609, 0.9848, 0.9475], ["O", 0.1197, 0.2141, 0.7514], ["O", 0.6735, 0.3384, 0.962], ["O", 0.6813, 0.406, 0.7847], ["Mg", 0.7302, 0.199, 0.7705], ["O", 0.5355, 0.7603, 0.8458], ["O", 0.8908, 0.311, 0.7995], ["O", 0.36, 0.5161, 0.6838], ["O", 0.505, 0.502, 0.6321], ["O", 0.57, 0.8078, 0.9146], ["O", 0.0066, 0.8652, 0.8532], ["Mg", 0.1612, 0.4939, 0.6555], ["Mg", 0.5018, 0.272, 0.9379], ["Mg", 0.6328, 0.4869, 0.8766], ["O", 0.8153, 0.4759, 0.6823], ["Mg", 0.7345, 0.9272, 0.7756], ["O", 0.4783, 0.4447, 0.8459], ["Lu", 0.5794, 0.0052, 0.7131], ["O", 0.0069, 0.013, 0.9634], ["O", 0.1964, 0.9695, 0.7438], ["Mg", 0.996, 0.1585, 0.6535], ["Mg", 0.8207, 0.8328, 0.7076], ["O", 0.821, 0.1561, 0.964], ["O", 0.1681, 0.8233, 0.6322], ["Mg", 0.0967, 0.4111, 0.8153], ["O", 0.6667, 0.3302, 0.6318], ["Lu", 0.0567, 0.0984, 0.8666], ["Lu", 0.1586, 0.683, 0.9358], ["Mg", 0.5132, 0.6756, 0.656], ["Mg", 0.7039, 0.209, 0.8814], ["O", 0.5677, 0.1819, 0.7416], ["Lu", 0.9788, 0.1899, 0.7136], ["O", 0.8551, 0.8505, 0.7503], ["O", 0.6723, 0.834, 0.6313], ["Mg", 0.3437, 0.3554, 0.8792], ["O", 0.6726, 0.6696, 0.6838], ["O", 0.159, 0.8884, 0.9104], ["O", 0.1636, 0.2835, 0.9018], ["O", 0.4772, 0.9889, 0.9659], ["O", 0.3446, 0.9137, 0.8487], ["O", 0.9134, 0.0057, 0.8067], ["Lu", 0.1869, 0.9949, 0.6984], ["O", 0.5101, 0.8343, 0.6814], ["Mg", 0.66, 0.3143, 0.7037], ["Mg", 0.8498, 0.413, 0.9373], ["Mg", 0.5186, 0.5094, 0.7058], ["O", 0.7047, 0.056, 0.8582], ["O", 0.8689, 0.2744, 0.9094]]}, "definitions": "The barrier for holes is the channel's valence edge less the insulator's, and that for electrons is the insulator's conduction edge less the channel's. By our own rule, the glass's valence edge passes over one filled level for every 20 anions, which in oxides usually puts it 0.2 to 0.7 eV under the highest, and with nitrogen can put it further. Its conduction edge passes over up to as many empty levels that are spread over fewer than ten atoms.", "run_times": ["r²SCAN and HSE06 on the channel's crystal (8 atoms): 8 s on 16 vCPUs (Intel Xeon).", "melt, quench and vibrations of the glass with PET-MAD, 6 runs (110 atoms): 1,781 to 2,614 s each on 4 vCPUs (AMD EPYC).", "r²SCAN relaxation of the glass in the DFT code, 6 runs (110 atoms): 195 to 637 s each on 16 vCPUs (Intel Xeon).", "levels of the glass in the DFT code, once with HSE06 and twice with dielectric-dependent PBE0, 6 runs (110 atoms): 426 to 888 s each on 16 vCPUs (AMD EPYC, Intel Xeon).", "melt and quench of the insulator on the channel with PET-MAD, 10 runs (290 atoms): 672 to 1,357 s each on 16 vCPUs (AMD EPYC, Intel Xeon).", "r²SCAN relaxation of the stack in the DFT code, 10 runs (386 atoms): 282 to 606 s each on 16 vCPUs (Intel Xeon)."]}